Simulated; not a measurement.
{"material": "amorphous Y₀.₈Si₀.₂O₁.₆ on monolayer MoSe₂", "family": "amorphous insulators on monolayer channels", "design": {"channel": "MoSe2", "host": "Y", "guest": "Si", "share": 0.2, "nitrogen": 0}, "what": "one cell of amorphous Y₀.₈Si₀.₂O₁.₆", "formula": "Y32O64Si8", "method": "Quenched from the melt with the learned potential PET-MAD, which also gave the vibrations, and relaxed with its cell in r²SCAN (our DFT code). The gap with vibrations is from one snapshot, so its difference from the gap at rest is noisy. A gap is at Γ. It passes over one filled level for every 20 anions, and up to as many empty ones that are spread over fewer than ten atoms. The optical permittivity is from r²SCAN in VASP.", "check_against_measurements": {"summary": "This method failed its check, against 20 barriers for holes by photoemission on MoS₂ and WS₂ of one or more layers. A change of insulator was 1.31 eV off (root mean square), where 0.5 was allowed and predicting no change gives 1.28. The values were 1.0 eV off, and the worst, one each of TiO₂ and ZnO, 2.5 eV. Three changes of channel on silica were 0.95 eV off, against 0.57. Six conduction edges by internal photoemission were from 0.4 eV too low to 1.4 eV too high. These figures are from before hydrogen was tethered to the anions in the melt. The channel's gap, which the barrier for electrons subtracts, is unchecked, as are the density, the permittivity and the bonds.", "properties": {}}, "caveats": ["By our own rule, a cell is partly crystallised if its cations' strongest Bragg peak is over half a perfect crystal's. Glassy ones have 0.15 to 0.4 of it, and some lie between.", "The hybrid's gaps of these glasses can miss those of real films by about 2 eV either way. Silica's is 9.9 eV against a measured 8.9 (Afanas'ev and Stesmans, 2000)."], "quench_ps": 13.8, "partly_crystallised": false, "density_g_cm3": 4.591, "optical_permittivity_zz": 3.493, "gap_ev": {"r2scan": 4.328, "hse06": 5.32, "dielectric_dependent_pbe0": 6.387, "dielectric_dependent_pbe0_with_vibrations": 6.013}, "cations": {"Si": {"anions_around": 4.0, "median_bond_angstrom": 1.634}, "Y": {"anions_around": 6.406, "median_bond_angstrom": 2.303}}, "largest_force_left_ev_angstrom": 0.051, "structure_from_learned_potential": {"lattice_angstrom": [[11.386, 0.0, 0.0], [0.0, 11.386, 0.0], [0.0, 0.0, 11.386]], "sites_fractional": [["O", 0.4653, 0.7712, 0.8246], ["O", 0.0801, 0.8057, 0.101], ["O", 0.1182, 0.758, 0.3916], ["O", 0.0769, 0.5205, 0.8832], ["O", 0.6918, 0.7904, 0.014], ["O", 0.3688, 0.8027, 0.1361], ["Y", 0.5629, 0.7402, 0.1495], ["Y", 0.9394, 0.1857, 0.7668], ["Y", 0.7408, 0.6639, 0.3973], ["O", 0.5902, 0.0411, 0.9384], ["Y", 0.2907, 0.1185, 0.9409], ["O", 0.225, 0.1285, 0.4437], ["O", 0.5655, 0.272, 0.9604], ["Y", 0.0246, 0.6742, 0.545], ["Y", 0.1118, 0.3412, 0.971], ["O", 0.6138, 0.2004, 0.5776], ["Y", 0.3316, 0.7485, 0.9537], ["Y", 0.4877, 0.5324, 0.3747], ["O", 0.725, 0.5737, 0.7241], ["O", 0.9331, 0.6501, 0.7409], ["Si", 0.612, 0.0598, 0.5728], ["Y", 0.6492, 0.3967, 0.5914], ["Y", 0.9895, 0.7013, 0.9651], ["O", 0.6829, 0.9875, 0.471], ["O", 0.1523, 0.7285, 0.8574], ["O", 0.7023, 0.5084, 0.9854], ["Y", 0.8885, 0.9557, 0.4887], ["O", 0.9667, 0.8941, 0.8944], ["O", 0.7482, 0.7915, 0.7825], ["O", 0.3305, 0.8895, 0.3625], ["Si", 0.8024, 0.6941, 0.6967], ["O", 0.5197, 0.3557, 0.4303], ["O", 0.8225, 0.7378, 0.5627], ["O", 0.4812, 0.6174, 0.0088], ["Y", 0.0504, 0.9871, 0.0482], ["O", 0.7764, 0.3442, 0.4443], ["Si", 0.6925, 0.4779, 0.1242], ["O", 0.6316, 0.5563, 0.4984], ["O", 0.1637, 0.5999, 0.6616], ["Si", 0.5633, 0.1467, 0.0302], ["O", 0.8708, 0.0217, 0.0989], ["O", 0.7886, 0.3786, 0.1706], ["O", 0.0239, 0.2879, 0.1466], ["Y", 0.2765, 0.7068, 0.2956], ["Y", 0.4425, 0.9387, 0.7318], ["Y", 0.1222, 0.1747, 0.2825], ["Si", 0.1728, 0.5934, 0.8036], ["O", 0.2633, 0.392, 0.0883], ["O", 0.5673, 0.4112, 0.1631], ["O", 0.3462, 0.6281, 0.4586], ["Y", 0.1192, 0.912, 0.7593], ["O", 0.9992, 0.2855, 0.4042], ["Y", 0.4022, 0.2074, 0.4629], ["Y", 0.7402, 0.9947, 0.2414], ["O", 0.5527, 0.7136, 0.3387], ["O", 0.8086, 0.1553, 0.332], ["O", 0.8872, 0.1492, 0.5546], ["O", 0.0946, 0.0889, 0.6776], ["O", 0.2814, 0.9401, 0.8828], ["O", 0.5026, 0.7983, 0.5976], ["O", 0.3631, 0.5368, 0.2253], ["O", 0.4159, 0.1456, 0.7775], ["Y", 0.4402, 0.4291, 0.0048], ["Si", 0.3792, 0.285, 0.7495], ["O", 0.5005, 0.361, 0.7396], ["O", 0.7704, 0.3193, 0.7276], ["O", 0.6646, 0.1545, 0.1318], ["Y", 0.6229, 0.6652, 0.8811], ["O", 0.3026, 0.3138, 0.8703], ["Si", 0.8672, 0.2342, 0.4398], ["Y", 0.6334, 0.1971, 0.7927], ["O", 0.2718, 0.8604, 0.6439], ["Y", 0.6349, 0.2705, 0.2979], ["O", 0.4953, 0.1324, 0.319], ["O", 0.0957, 0.1458, 0.9269], ["O", 0.9273, 0.5986, 0.3847], ["O", 0.2075, 0.065, 0.1418], ["Y", 0.7628, 0.9387, 0.9102], ["O", 0.2615, 0.3278, 0.3134], ["O", 0.6407, 0.0144, 0.7053], ["Y", 0.849, 0.2211, 0.0605], ["O", 0.5696, 0.9196, 0.2234], ["Y", 0.3883, 0.9971, 0.2076], ["O", 0.0286, 0.0054, 0.3667], ["O", 0.9445, 0.6054, 0.1253], ["O", 0.6977, 0.5902, 0.213], ["O", 0.1436, 0.5257, 0.2516], ["O", 0.47, 0.0329, 0.5515], ["Y", 0.3619, 0.6836, 0.6391], ["Y", 0.959, 0.4558, 0.2511], ["Y", 0.1804, 0.9386, 0.4752], ["Y", 0.5114, 0.8749, 0.4304], ["O", 0.8267, 0.8404, 0.3283], ["Si", 0.2555, 0.4401, 0.2249], ["O", 0.4295, 0.1323, 0.0743], ["O", 0.0183, 0.3464, 0.6974], ["O", 0.0267, 0.8632, 0.5899], ["O", 0.3052, 0.2922, 0.6278], ["Y", 0.1236, 0.2464, 0.5737], ["Y", 0.9815, 0.747, 0.255], ["O", 0.3097, 0.573, 0.8363], ["Y", 0.8856, 0.4556, 0.7928], ["O", 0.8019, 0.1277, 0.8837], ["O", 0.9268, 0.3279, 0.9246]]}, "structure_after_r2scan": {"lattice_angstrom": [[11.391, -0.077, -0.146], [-0.077, 11.358, 0.043], [-0.146, 0.043, 11.448]], "sites_fractional": [["O", 0.4666, 0.7756, 0.8294], ["O", 0.0753, 0.8087, 0.0983], ["O", 0.1148, 0.761, 0.3862], ["O", 0.0806, 0.5198, 0.8794], ["O", 0.6892, 0.792, 0.0153], ["O", 0.3663, 0.8051, 0.136], ["Y", 0.5588, 0.739, 0.1513], ["Y", 0.9432, 0.1835, 0.7685], ["Y", 0.7401, 0.6604, 0.3949], ["O", 0.5918, 0.0409, 0.943], ["Y", 0.2909, 0.1199, 0.9391], ["O", 0.2279, 0.131, 0.4462], ["O", 0.5734, 0.2718, 0.9627], ["Y", 0.0193, 0.6793, 0.5387], ["Y", 0.1133, 0.3434, 0.9712], ["O", 0.6178, 0.1934, 0.5816], ["Y", 0.3315, 0.7504, 0.9528], ["Y", 0.4791, 0.5285, 0.3848], ["O", 0.7253, 0.5679, 0.7272], ["O", 0.9322, 0.6541, 0.7483], ["Si", 0.6168, 0.0523, 0.5819], ["Y", 0.6527, 0.3926, 0.5916], ["Y", 0.9872, 0.7043, 0.9586], ["O", 0.6866, 0.9786, 0.4855], ["O", 0.1511, 0.73, 0.8569], ["O", 0.6756, 0.503, 0.9923], ["Y", 0.8913, 0.9631, 0.4795], ["O", 0.9658, 0.8989, 0.8895], ["O", 0.7457, 0.7869, 0.7826], ["O", 0.3324, 0.8897, 0.3637], ["Si", 0.8002, 0.69, 0.6991], ["O", 0.5191, 0.3503, 0.436], ["O", 0.8215, 0.7281, 0.5641], ["O", 0.4739, 0.6201, 0.0094], ["Y", 0.0497, 0.9906, 0.0455], ["O", 0.7751, 0.3384, 0.4439], ["Si", 0.6868, 0.476, 0.1308], ["O", 0.6347, 0.5515, 0.4965], ["O", 0.153, 0.6053, 0.6582], ["Si", 0.5651, 0.1463, 0.032], ["O", 0.8723, 0.0255, 0.0959], ["O", 0.7875, 0.3792, 0.1704], ["O", 0.0233, 0.2891, 0.1438], ["Y", 0.2743, 0.7092, 0.2942], ["Y", 0.4396, 0.9385, 0.7342], ["Y", 0.1258, 0.1788, 0.281], ["Si", 0.1704, 0.5971, 0.799], ["O", 0.2668, 0.3997, 0.0849], ["O", 0.5641, 0.4078, 0.1748], ["O", 0.34, 0.6278, 0.4606], ["Y", 0.1179, 0.9116, 0.7555], ["O", 0.9984, 0.2886, 0.3999], ["Y", 0.4084, 0.1992, 0.4757], ["Y", 0.743, 0.9914, 0.2317], ["O", 0.5497, 0.7085, 0.3399], ["O", 0.8079, 0.1447, 0.3394], ["O", 0.8986, 0.1521, 0.5548], ["O", 0.0986, 0.0902, 0.6832], ["O", 0.2808, 0.942, 0.8808], ["O", 0.5, 0.7946, 0.6017], ["O", 0.364, 0.544, 0.2286], ["O", 0.4173, 0.1452, 0.7778], ["Y", 0.4487, 0.4285, 0.0069], ["Si", 0.3828, 0.2853, 0.7506], ["O", 0.5062, 0.3583, 0.7365], ["O", 0.7765, 0.3153, 0.7256], ["O", 0.6647, 0.154, 0.1372], ["Y", 0.6199, 0.6641, 0.8834], ["O", 0.3118, 0.3157, 0.8713], ["Si", 0.8695, 0.2334, 0.4387], ["Y", 0.6362, 0.1977, 0.7954], ["O", 0.2693, 0.8617, 0.6431], ["Y", 0.6312, 0.2652, 0.304], ["O", 0.4913, 0.1291, 0.325], ["O", 0.097, 0.1506, 0.9264], ["O", 0.9264, 0.5969, 0.3783], ["O", 0.2087, 0.0692, 0.1411], ["Y", 0.7587, 0.9385, 0.9042], ["O", 0.2558, 0.3363, 0.309], ["O", 0.6428, 0.0111, 0.7166], ["Y", 0.8467, 0.2252, 0.0571], ["O", 0.5697, 0.9178, 0.2277], ["Y", 0.3887, 0.998, 0.2092], ["O", 0.0326, 0.0138, 0.3629], ["O", 0.9403, 0.6044, 0.1156], ["O", 0.6993, 0.5924, 0.2116], ["O", 0.1435, 0.5338, 0.2396], ["O", 0.4744, 0.0256, 0.5559], ["Y", 0.356, 0.6844, 0.6394], ["Y", 0.9609, 0.456, 0.2456], ["Y", 0.1823, 0.9387, 0.4713], ["Y", 0.5148, 0.8698, 0.4337], ["O", 0.8284, 0.8403, 0.3263], ["Si", 0.2552, 0.4475, 0.2196], ["O", 0.4315, 0.1328, 0.0738], ["O", 0.0244, 0.3432, 0.6982], ["O", 0.0258, 0.8679, 0.5826], ["O", 0.3053, 0.2918, 0.6298], ["Y", 0.1229, 0.2437, 0.5728], ["Y", 0.9769, 0.7443, 0.2474], ["O", 0.3096, 0.5804, 0.8232], ["Y", 0.8958, 0.4535, 0.7839], ["O", 0.8038, 0.1291, 0.8845], ["O", 0.9274, 0.3322, 0.9236]]}, "run_times": ["r²SCAN and HSE06 on the channel in our DFT code, 2 runs (3 to 12 atoms): 10 to 58 s each on 16 vCPUs (AMD EPYC).", "melt, quench and vibrations of the glass with PET-MAD, 6 runs (104 atoms): 2,905 to 3,006 s each on 4 vCPUs (AMD EPYC).", "r²SCAN relaxation of the glass in our DFT code, 6 runs (104 atoms): 149 to 583 s each on 16 vCPUs (AMD EPYC, Intel Xeon).", "levels of the glass in our DFT code, once with HSE06 and twice with dielectric-dependent PBE0, 6 runs (104 atoms): 224 to 432 s each on 16 vCPUs (AMD EPYC, Intel Xeon).", "melt and quench of the film with PET-MAD, 16 runs (129 atoms): 1,687 to 2,812 s each on 4 vCPUs (AMD EPYC).", "relaxation of the sheet on the film with PET-MAD and D3, 16 runs (165 atoms): 258 to 658 s each on 4 vCPUs (AMD EPYC, Intel Xeon).", "r²SCAN+rVV10 relaxation of the stack in our DFT code, 16 runs (165 atoms): 58 to 245 s each on 16 vCPUs (AMD EPYC, Intel Xeon)."]}